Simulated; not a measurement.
{"material": "amorphous Hf₀.₆Ti₀.₄O₂ on 4H-SiC", "family": "amorphous insulators on GaN and silicon carbide", "design": {"channel": "4H-SiC", "host": "Hf", "guest": "Ti", "share": 0.4, "nitrogen": 0}, "what": "one cell of amorphous Hf₀.₆Ti₀.₄O₂", "formula": "Hf21Ti14O70", "method": "Quenched from the melt with the learned potential PET-MAD, which also gave the vibrations, and relaxed with its cell in r²SCAN (our DFT code). The gap with vibrations is from one snapshot, so its difference from the gap at rest is noisy. A gap is at Γ. It passes over one filled level for every 20 anions, and up to as many empty ones that are spread over fewer than ten atoms. The optical permittivity is from r²SCAN in VASP.", "check_against_measurements": {"summary": "Barriers for holes were compared with 18 photoemission values from three groups, mostly of simple oxides on GaN. A change of insulator within one group's values was 0.63 eV off, against 1.03 eV for predicting no change, but among the metal oxides alone it was hardly better than predicting no change. Barriers for electrons failed the same check (1.6 eV off, no better than no change), and oxynitrides, the interface's own dipole and the other properties are unchecked.", "properties": {"barrier for holes": {"bar": "missed, with an error in a change of 0.63 eV, where 0.5 was allowed and predicting no change gives 1.03", "least_change_taken_as_resolved": "0.65 eV"}}, "failed": {"barrier for electrons": "an error in a change of 1.63 eV, against a bar of 0.50 and 1.60 for predicting no change"}}, "known_limit": "Against 12 measured cases on GaN and SiC, ten of this method's conduction edges were within about 0.8 eV, as often high as low. MgO's was about 3 eV too low, and that of an oxide of Al and Ti 1.5 eV too high. So a change in the barrier for electrons between insulators was no better than predicting none.", "caveats": ["By our own rule, a cell is partly crystallised if its cations' strongest Bragg peak is over half a perfect crystal's. Glassy ones have 0.15 to 0.4 of it, and some lie between.", "The hybrid's gaps of these glasses can miss those of real films by about 2 eV either way. Silica's is 9.9 eV against a measured 8.9 (Afanas'ev and Stesmans, 2000), and MgO's barriers on GaN are 2.3 eV for holes and 0.1 for electrons, against a measured 1.2 and 2.8 (Supardan and colleagues, 2019)."], "quench_ps": 14.4, "partly_crystallised": false, "density_g_cm3": 6.493, "optical_permittivity_zz": 4.227, "gap_ev": {"r2scan": 3.709, "hse06": 4.939, "dielectric_dependent_pbe0": 5.578, "dielectric_dependent_pbe0_with_vibrations": 5.086}, "cations": {"Hf": {"anions_around": 6.286, "median_bond_angstrom": 2.095}, "Ti": {"anions_around": 5.286, "median_bond_angstrom": 1.923}}, "largest_force_left_ev_angstrom": 0.046, "structure_from_learned_potential": {"lattice_angstrom": [[11.239, 0.0, 0.0], [0.0, 11.239, 0.0], [0.0, 0.0, 11.239]], "sites_fractional": [["O", 0.8149, 0.0153, 0.1318], ["O", 0.0516, 0.7541, 0.5415], ["O", 0.8463, 0.6347, 0.9672], ["O", 0.2156, 0.9861, 0.9904], ["O", 0.6239, 0.1504, 0.1274], ["O", 0.0697, 0.199, 0.8041], ["Hf", 0.548, 0.4481, 0.7039], ["Hf", 0.951, 0.4016, 0.4644], ["Ti", 0.1291, 0.0476, 0.8628], ["Hf", 0.603, 0.0804, 0.2896], ["Hf", 0.2024, 0.8347, 0.0965], ["Hf", 0.4159, 0.7768, 0.6312], ["Hf", 0.9299, 0.7957, 0.4239], ["O", 0.9031, 0.3934, 0.8613], ["O", 0.281, 0.8208, 0.5114], ["O", 0.1526, 0.4711, 0.8827], ["Hf", 0.7506, 0.4882, 0.9078], ["O", 0.7183, 0.5322, 0.7234], ["O", 0.0057, 0.6846, 0.2935], ["Ti", 0.1002, 0.757, 0.7864], ["O", 0.3891, 0.3871, 0.7436], ["O", 0.5873, 0.8401, 0.9398], ["Ti", 0.1172, 0.5665, 0.268], ["Hf", 0.6705, 0.0005, 0.0114], ["O", 0.8644, 0.1252, 0.7612], ["O", 0.7448, 0.7934, 0.0948], ["O", 0.3828, 0.6163, 0.5207], ["O", 0.0857, 0.5173, 0.4348], ["O", 0.2289, 0.9047, 0.2533], ["O", 0.4444, 0.3077, 0.0953], ["Ti", 0.6246, 0.8058, 0.2389], ["Hf", 0.906, 0.215, 0.9218], ["O", 0.8335, 0.2458, 0.5279], ["Ti", 0.0355, 0.4782, 0.7651], ["O", 0.6263, 0.6217, 0.9283], ["O", 0.5761, 0.9356, 0.1611], ["O", 0.464, 0.611, 0.7339], ["O", 0.8097, 0.533, 0.1982], ["Hf", 0.9286, 0.1152, 0.3957], ["O", 0.3994, 0.446, 0.2955], ["O", 0.2388, 0.6624, 0.1423], ["O", 0.0052, 0.0782, 0.9929], ["O", 0.4638, 0.7951, 0.3306], ["Ti", 0.6773, 0.2687, 0.4586], ["O", 0.847, 0.601, 0.4891], ["O", 0.7375, 0.1639, 0.9424], ["O", 0.0433, 0.2389, 0.4675], ["Hf", 0.1911, 0.6438, 0.5274], ["O", 0.7999, 0.7655, 0.7641], ["O", 0.7845, 0.734, 0.3024], ["Hf", 0.5751, 0.2515, 0.989], ["O", 0.9951, 0.6316, 0.7597], ["O", 0.9487, 0.0378, 0.5656], ["Ti", 0.1823, 0.5526, 0.0308], ["O", 0.4301, 0.0737, 0.3185], ["O", 0.1442, 0.7284, 0.9329], ["O", 0.1819, 0.4332, 0.144], ["O", 0.945, 0.9464, 0.3315], ["O", 0.2418, 0.6373, 0.3498], ["O", 0.4097, 0.8704, 0.7822], ["Hf", 0.9768, 0.1978, 0.6454], ["O", 0.8108, 0.8426, 0.5514], ["O", 0.3699, 0.8388, 0.0183], ["O", 0.4674, 0.9393, 0.5395], ["O", 0.5976, 0.3571, 0.5622], ["O", 0.3472, 0.5772, 0.9535], ["Hf", 0.8226, 0.3462, 0.1942], ["Ti", 0.7506, 0.5733, 0.3528], ["Hf", 0.4276, 0.6122, 0.3463], ["Ti", 0.1032, 0.2854, 0.2008], ["O", 0.5656, 0.2681, 0.3263], ["O", 0.9968, 0.3847, 0.2823], ["Hf", 0.478, 0.6952, 0.0026], ["Ti", 0.7354, 0.7648, 0.9242], ["O", 0.0342, 0.5826, 0.1005], ["Hf", 0.8931, 0.6913, 0.1388], ["O", 0.246, 0.2483, 0.2579], ["Hf", 0.3044, 0.5315, 0.7798], ["O", 0.0108, 0.8455, 0.1085], ["O", 0.9534, 0.2925, 0.0842], ["O", 0.7828, 0.406, 0.3785], ["Hf", 0.8438, 0.9483, 0.7177], ["O", 0.5317, 0.6699, 0.1688], ["O", 0.0312, 0.1339, 0.2394], ["Hf", 0.745, 0.6784, 0.6241], ["O", 0.2743, 0.0605, 0.7986], ["O", 0.1691, 0.5047, 0.6577], ["O", 0.6596, 0.916, 0.3647], ["O", 0.5063, 0.0804, 0.9356], ["O", 0.9728, 0.3849, 0.6414], ["O", 0.7968, 0.928, 0.9007], ["Ti", 0.3782, 0.9732, 0.8977], ["O", 0.6793, 0.9868, 0.6791], ["O", 0.7937, 0.1931, 0.3011], ["O", 0.7147, 0.3756, 0.0517], ["Ti", 0.6275, 0.9391, 0.5365], ["Ti", 0.4105, 0.2957, 0.2505], ["Hf", 0.3522, 0.9206, 0.3772], ["O", 0.0471, 0.9174, 0.7845], ["O", 0.6469, 0.1068, 0.4736], ["O", 0.5954, 0.7623, 0.5889], ["O", 0.6096, 0.3719, 0.8523], ["O", 0.2414, 0.7086, 0.7097], ["O", 0.6033, 0.5881, 0.397], ["Ti", 0.9656, 0.0029, 0.1428]]}, "structure_after_r2scan": {"lattice_angstrom": [[11.23, -0.248, 0.223], [-0.248, 11.038, 0.174], [0.223, 0.174, 11.439]], "sites_fractional": [["O", 0.8178, 0.0161, 0.1268], ["O", 0.0515, 0.7703, 0.5281], ["O", 0.8424, 0.6329, 0.9653], ["O", 0.2164, 0.9782, 0.99], ["O", 0.6498, 0.1725, 0.1322], ["O", 0.0781, 0.2043, 0.7992], ["Hf", 0.5398, 0.4386, 0.7023], ["Hf", 0.9628, 0.3935, 0.4562], ["Ti", 0.1367, 0.0556, 0.8665], ["Hf", 0.6253, 0.0828, 0.2896], ["Hf", 0.2019, 0.8275, 0.1008], ["Hf", 0.4117, 0.7825, 0.6304], ["Hf", 0.9249, 0.7909, 0.4231], ["O", 0.8961, 0.3957, 0.857], ["O", 0.2809, 0.8298, 0.5082], ["O", 0.1369, 0.4799, 0.8745], ["Hf", 0.7419, 0.4885, 0.8993], ["O", 0.7103, 0.53, 0.7211], ["O", 0.998, 0.6884, 0.2867], ["Ti", 0.1032, 0.7622, 0.7962], ["O", 0.3753, 0.3814, 0.7424], ["O", 0.5885, 0.8404, 0.9476], ["Ti", 0.1081, 0.5753, 0.2722], ["Hf", 0.6772, 0.0014, 0.0099], ["O", 0.8701, 0.1284, 0.7622], ["O", 0.7441, 0.7897, 0.0925], ["O", 0.3753, 0.6239, 0.523], ["O", 0.063, 0.5431, 0.4478], ["O", 0.2433, 0.8995, 0.2496], ["O", 0.4434, 0.2903, 0.1103], ["Ti", 0.6263, 0.8049, 0.2395], ["Hf", 0.9059, 0.219, 0.9255], ["O", 0.8413, 0.2354, 0.5251], ["Ti", 0.0288, 0.483, 0.7555], ["O", 0.6205, 0.622, 0.9247], ["O", 0.5845, 0.9434, 0.1662], ["O", 0.4633, 0.6064, 0.7274], ["O", 0.7924, 0.5255, 0.1986], ["Hf", 0.9363, 0.1103, 0.3992], ["O", 0.4099, 0.4353, 0.3078], ["O", 0.2277, 0.6459, 0.1453], ["O", 0.0165, 0.0914, 0.996], ["O", 0.4681, 0.7954, 0.3339], ["Ti", 0.6898, 0.2684, 0.4654], ["O", 0.831, 0.6176, 0.4885], ["O", 0.7323, 0.1688, 0.9335], ["O", 0.0547, 0.238, 0.4634], ["Hf", 0.1855, 0.655, 0.5267], ["O", 0.7938, 0.7679, 0.763], ["O", 0.7793, 0.7304, 0.2937], ["Hf", 0.5683, 0.2503, 0.9909], ["O", 0.9949, 0.64, 0.7519], ["O", 0.9563, 0.0365, 0.5705], ["Ti", 0.173, 0.5365, 0.0258], ["O", 0.4456, 0.0908, 0.3186], ["O", 0.1402, 0.7257, 0.9392], ["O", 0.1862, 0.3841, 0.0895], ["O", 0.9451, 0.9462, 0.3286], ["O", 0.2423, 0.6323, 0.3526], ["O", 0.4111, 0.8718, 0.7838], ["Hf", 0.9898, 0.1985, 0.6466], ["O", 0.8081, 0.8505, 0.5491], ["O", 0.3681, 0.8316, 0.0198], ["O", 0.4701, 0.9422, 0.5361], ["O", 0.6021, 0.3507, 0.5652], ["O", 0.339, 0.5749, 0.9495], ["Hf", 0.7676, 0.3297, 0.1902], ["Ti", 0.746, 0.5688, 0.3557], ["Hf", 0.4239, 0.6068, 0.3519], ["Ti", 0.1316, 0.2829, 0.2119], ["O", 0.6005, 0.2824, 0.3178], ["O", 0.0497, 0.4035, 0.2869], ["Hf", 0.4743, 0.6901, 0.007], ["Ti", 0.7348, 0.7647, 0.9257], ["O", 0.03, 0.5646, 0.1083], ["Hf", 0.8867, 0.6809, 0.1343], ["O", 0.2601, 0.244, 0.283], ["Hf", 0.2997, 0.5303, 0.7765], ["O", 0.0107, 0.848, 0.1096], ["O", 0.8996, 0.2887, 0.0879], ["O", 0.799, 0.4029, 0.3789], ["Hf", 0.8422, 0.9527, 0.7134], ["O", 0.523, 0.6702, 0.1716], ["O", 0.0354, 0.1395, 0.2364], ["Hf", 0.7348, 0.6844, 0.6257], ["O", 0.288, 0.0739, 0.8089], ["O", 0.1684, 0.5073, 0.6542], ["O", 0.6663, 0.9149, 0.3642], ["O", 0.5081, 0.0743, 0.9522], ["O", 0.9712, 0.3835, 0.6346], ["O", 0.8004, 0.931, 0.899], ["Ti", 0.3796, 0.9705, 0.9003], ["O", 0.6808, 0.9893, 0.676], ["O", 0.7993, 0.1762, 0.3104], ["O", 0.6843, 0.3921, 0.0448], ["Ti", 0.6315, 0.9414, 0.5353], ["Ti", 0.426, 0.2812, 0.2653], ["Hf", 0.3606, 0.9247, 0.3729], ["O", 0.0581, 0.9246, 0.79], ["O", 0.6401, 0.1073, 0.4736], ["O", 0.5899, 0.7655, 0.5874], ["O", 0.5946, 0.3659, 0.8495], ["O", 0.2385, 0.7144, 0.7104], ["O", 0.5977, 0.5806, 0.3996], ["Ti", 0.9682, 0.0063, 0.1422]]}, "run_times": ["r²SCAN and HSE06 on the channel's crystal in our DFT code (8 atoms): 8 s on 16 vCPUs (Intel Xeon).", "melt, quench and vibrations of the glass with PET-MAD, 6 runs (105 atoms): 1,919 to 3,175 s each on 4 vCPUs (AMD EPYC).", "r²SCAN relaxation of the glass in our DFT code, 6 runs (105 atoms): 136 to 359 s each on 16 vCPUs (AMD EPYC).", "levels of the glass in our DFT code, once with HSE06 and twice with dielectric-dependent PBE0, 6 runs (105 atoms): 445 to 846 s each on 16 vCPUs (AMD EPYC, Intel Xeon).", "melt and quench of the insulator on the channel with PET-MAD, 10 runs (270 atoms): 903 to 2,953 s each on 16 vCPUs (AMD EPYC, Intel Xeon).", "r²SCAN relaxation of the stack in our DFT code, 10 runs (366 atoms): 216 to 554 s each on 16 vCPUs (AMD EPYC, Intel Xeon)."]}